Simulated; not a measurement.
{"formula": "Ti12RhGa3", "space_group": "P4/mmm", "property": "plasma frequency and Fermi velocity", "method": {"name": "r²SCAN", "program": "The DFT code and BoltzTraP2 26.3.1", "known_error": "In our tests on 28 metals, its plasma frequencies missed the measured ones by 13% in the median and were mostly too high, most of all in the magnets Fe and FeSn, at 1.7 and 2.6 times the measured."}, "notes": ["BoltzTraP2 interpolated the bands from 1356 irreducible k-points. The sums over the Fermi surface are at 300 K, without spin–orbit coupling. The plasma frequency is Drude's, unscreened. All electrons are taken to have one mean free path λ, which isn't calculated. Correlations that make electrons heavier are left out.", "These are the figures of the magnetic order that is given, and can change much with that order."], "caution": "The crystal's structure or ground state is in some doubt; see the notes after the results.", "values": {"plasma_frequency_eV": 1.73, "rms_fermi_velocity_1e5_m_per_s": 1.46, "resistivity_times_mean_free_path_1e-16_ohm_m2": 26.3, "lowest_plasma_frequency_eV": 1.4, "highest_plasma_frequency_eV": 1.87, "resistivity_times_mean_free_path_along_best_axis_1e-16_ohm_m2": 21.9, "resistivity_times_mean_free_path_along_worst_axis_1e-16_ohm_m2": 44.0}, "structure": {"cell": {"a": 3.946, "c": 16.547}, "sites": [["Ti", "1a", 0, 0, 0], ["Ti", "1b", 0, 0, 0.5], ["Ti", "2g", 0, 0, 0.2502], ["Ti", "4i", 0, 0.5, 0.1267], ["Ti", "4i", 0, 0.5, 0.3764], ["Rh", "1c", 0.5, 0.5, 0], ["Ga", "1d", 0.5, 0.5, 0.5], ["Ga", "2h", 0.5, 0.5, 0.2498]], "relaxed_in": "r²SCAN", "starting_structure": "a calculated one from the Alexandria database"}, "ground_state": {"method": "r²SCAN", "program": "dft", "energy_above_hull_meV_per_atom": 65, "magnetic_order": "antiferromagnetic"}, "notes_on_the_results": {"notes": ["The plasma frequency is 1.87 eV in the ab plane and 1.40 along c, with a root mean square of 1.73. On their own k-mesh, these sums have 0.87 states per eV and atom at the Fermi level.", "The resistivity times λ is 21.9 × 10⁻¹⁶ Ω m² in the ab plane and 44.0 along c, with a harmonic mean of 26.3.", "The remaining notes are on the crystal's structure and ground state.", "DFT often gives a metal weak moments that the real one lacks, so this one's may not be real."]}, "run_times": {"this_property": ["r²SCAN single point with band energies, 11 runs (16 atoms, 864 k-points, spin-polarised): from 89 s (bands at 44 k-points) to 8.0 min (bands at 225 k-points) on 16 vCPUs (Intel Xeon), summing to 45 min.", "BoltzTraP2, band interpolation and Boltzmann transport, 5 runs (16 atoms, 24 bands): from 5 s (44 irreducible k-points) to 23 s (1,356 irreducible k-points) on 4 vCPUs (Intel Xeon), summing to 52 s.", "Together these used 12 vCPU-hours."]}}